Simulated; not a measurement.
{"formula": "Hf3In5", "space_group": "Cmmm", "property": "electric field gradients and quadrupole couplings", "method": {"name": "r²SCAN", "program": "dft", "known_error": "In our tests on 74 crystals, 83 quadrupole couplings of various elements lay typically 10% from the measured ones, and within 25% four times in five, though small ones can be far off."}, "notes": ["The gradients are for atoms at rest. Vzz is the tensor's principal value of largest size. A coupling is the size of eQVzz/h, for the isotope's tabulated quadrupole moment Q (Stone, IAEA, INDC(NDS)-0833, 2021). A site's number counts its element's sites in the structure's order.", "Spin–orbit coupling is left out, which can move the gradients at and beside Hf and In. In our tests it moved some heavy elements' by next to nothing, and Bi's in Bi₂Se₃ by over half."], "caution": "Some of these results are doubtful; see the notes after them.", "values": {"sites": {"Hf1": {"Vzz_1e21_V_per_m2": 12.4, "asymmetry": 0.37, "isotope": "177Hf", "quadrupole_coupling_size_MHz": 1009, "highest_NQR_line_MHz": 213}, "Hf2": {"Vzz_1e21_V_per_m2": 11.7, "asymmetry": 0.06, "isotope": "177Hf", "quadrupole_coupling_size_MHz": 951, "highest_NQR_line_MHz": 204}, "In1": {"Vzz_1e21_V_per_m2": 17.1, "asymmetry": 0.12, "Vzz_axis": "along b", "isotope": "115In", "quadrupole_coupling_size_MHz": 320, "highest_NQR_line_MHz": 53.2}, "In2": {"Vzz_1e21_V_per_m2": -13.7, "asymmetry": 0.87, "Vzz_axis": "at 73° to its shortest bond (to In)", "isotope": "115In", "quadrupole_coupling_size_MHz": 256, "highest_NQR_line_MHz": 39.9}, "In3": {"Vzz_1e21_V_per_m2": -9.47, "asymmetry": 0.54, "Vzz_axis": "along b", "isotope": "115In", "quadrupole_coupling_size_MHz": 177, "highest_NQR_line_MHz": 28.8}}}, "structure": {"cell": {"a": 8.777, "b": 9.226, "c": 4.286}, "sites": [["Hf", "2a", 0, 0, 0], ["Hf", "4h", 0.2579, 0, 0.5], ["In", "2b", 0.5, 0, 0], ["In", "4e", 0.25, 0.25, 0], ["In", "4j", 0, 0.2366, 0.5]], "relaxed_in": "r²SCAN", "starting_structure": "a calculated one from the Alexandria database"}, "ground_state": {"method": "r²SCAN", "program": "dft", "energy_above_hull_meV_per_atom": 49, "magnetic_order": "none"}, "notes_on_the_results": {"notes": ["By Löwdin's projections, In1's p orbital along the axis of Vzz holds 0.52 electrons, and the two across it 0.76 each on average; In2's p orbital along the axis of Vzz holds 0.90 electrons, and the two across it 0.67 each on average; In3's p orbital along the axis of Vzz holds 0.86 electrons, and the two across it 0.69 each on average. These counts move charge from anions to cations, so they compare only between sites with like neighbours, and to about 0.03 electron. In our tests such counts followed large changes of a gradient, but not always those of about 10%.", "At Hf1 and Hf2, a coarser mesh of k-points may change the gradient by up to a quarter, or by 0.04 × 10²¹ V/m² where it is small.", "Where the asymmetry is near 1, Vzz's sign and axis say little."]}, "run_times": {"this_property": ["r²SCAN single point with electric field gradients, 2 runs (8 atoms): 18 s (1,100 k-points) and 24 s (2,352 k-points) on 16 vCPUs (AMD EPYC).", "r²SCAN single point (8 atoms, 512 k-points): 36 s on 4 vCPUs (AMD EPYC).", "Together these used 14 vCPU-minutes."]}}